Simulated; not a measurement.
{"formula": "Y5Sb4S", "space_group": "I4/m", "property": "relaxed structure and formation energy", "method": {"name": "r²SCAN+rVV10", "program": "dft"}, "notes": ["A learned potential took the relaxation's first steps, and DFT finished it. No distortion of lower symmetry was looked for, except any that an order of spins or orbitals brings, so the crystal may be unstable against one.", "The values with spin–orbit coupling rest on a further run, with no atom moved. All the others leave it out.", "The hull is built from a list of measured and predicted phases of these elements, in the same method. Most of those were relaxed by a learned potential and then loosely by DFT, which in a few left the potential's cell as it was.", "In our tests the cohesive energies of 22 transition metals missed by 0.4 eV per atom on average, and a compound carries its elements' errors in proportion.", "The states at the Fermi level are averaged over about 0.1 eV.", "A label such as Y1 counts that element's sites, in the structure's order.", "The formation energy is relative to hcp Y (ferromagnetic in r²SCAN+rVV10, unlike the real metal; the moments lower that metal by about 40 meV per Y atom), rhombohedral Sb and orthorhombic S₈.", "Our list of phases has no other structure of this formula, so none was compared."], "structure": {"cell": {"a": 9.569, "c": 6.084}, "sites": [["Y", "2a", 0, 0, 0], ["Y", "8h", 0.2115, 0.4015, 0], ["Sb", "8h", 0.0954, 0.6989, 0], ["S", "2b", 0, 0, 0.5]], "relaxed_in": "r²SCAN+rVV10", "before_relaxation": {"source": "a calculated one from the Alexandria database", "space_group": "I4/m", "cell": {"a": 9.612, "c": 6.121}, "sites": [["Y", "2a", 0, 0, 0], ["Y", "8h", 0.2131, 0.4011, 0], ["Sb", "8h", 0.0947, 0.6982, 0], ["S", "2b", 0, 0, 0.5]]}}, "values": {"formation_energy_eV_per_atom": -1.563, "energy_above_hull_meV_per_atom": 23, "cohesive_energy_eV_per_atom": 5.16, "band_gap_eV": 0.0, "states_at_fermi_level_per_eV_per_atom": 0.21, "unenhanced_sommerfeld_coefficient_mJ_per_K2_per_mol_of_atoms": 0.5, "density_g_per_cm3": 5.75, "volume_Å3_per_atom": 27.85, "magnetic_order": "none", "formation_energy_with_spin_orbit_eV_per_atom": -1.564, "band_gap_with_spin_orbit_eV": 0.0, "states_at_fermi_level_with_spin_orbit_per_eV_per_atom": 0.21, "dimensions_of_bonding": 3, "is_polar": false, "nearest_neighbours_Å": {"Y–S": 2.92, "Y–Sb": 3.02}, "neighbours": {"Y1": "4 Sb at 3.02 Å and 2 S at 3.04 Å", "Y2": "1 S at 2.92 Å and 5 Sb at 3.04 to 3.09 Å", "Sb": "6 Y at 3.02 to 3.09 Å [octahedron, angles 85 to 93°]", "S": "6 Y (4 at 2.92 and 2 at 3.04 Å) [SY₆ octahedron]"}, "lowest_mixture_of_other_formulas": [{"formula": "YSb", "space_group": "Fm-3m", "share_of_atoms": 0.8, "formation_energy_eV_per_atom": -1.405, "structure_is_from": "the Materials Project"}, {"formula": "YS", "space_group": "Fm-3m", "share_of_atoms": 0.2, "formation_energy_eV_per_atom": -2.308, "structure_is_from": "the Materials Project"}], "energy_above_that_mixture_meV_per_atom": 23}, "notes_on_the_results": {"notes": ["The relaxed crystal is itself among the listed phases, one from Alexandria.", "No lower state came from starting with parallel spins."], "on_the_method": {"known_error": "On compounds with a large volume per atom in our tests, it missed measured formation enthalpies by 0.06 eV per atom and volumes by 1.7% on average. Its competing phases and elements may have used any of our builds. Put on one zero, their energies agreed within 0.13 meV per atom in nine of ten, but about one magnetic run in fifty ended in another state."}}, "run_times": {"relaxation_and_ground_state": ["The learned potential PET-MAD, first guess at the structure, which DFT may not use (10 atoms): 10 s on 4 vCPUs (Intel Xeon).", "r²SCAN+rVV10 single point, 4 runs (10 atoms): from 9 s (108 k-points, light settings) to 14 s (108 k-points, spin-polarised, light settings) on 4 vCPUs (AMD EPYC), summing to 48 s.", "r²SCAN+rVV10 single point (10 atoms, 320 k-points): 6 s on 16 vCPUs (AMD EPYC).", "r²SCAN+rVV10 relaxation (10 atoms, 160 k-points, 4 steps): 10 s on 16 vCPUs (AMD EPYC).", "r²SCAN+rVV10 single point with band energies (10 atoms, 160 k-points, bands at 112 k-points): 11 s on 16 vCPUs (AMD EPYC).", "r²SCAN+rVV10 single point with density of states (10 atoms, 81 k-points, 648-point k-mesh for the density of states): 9 s on 16 vCPUs (AMD EPYC).", "r²SCAN+rVV10+SOC single point with density of states (10 atoms, 81 k-points, 648-point k-mesh for the density of states): 25 s on 16 vCPUs (AMD EPYC).", "Together these used 20 vCPU-minutes."]}}